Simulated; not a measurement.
{"formula": "CsGe", "space_group": "P-43n", "property": "electric field gradients and quadrupole couplings", "method": {"name": "r²SCAN", "program": "dft", "known_error": "In our tests on 74 crystals, 83 quadrupole couplings of various elements lay typically 10% from the measured ones, and within 25% four times in five, though small ones can be far off."}, "notes": ["The gradients are for atoms at rest. Vzz is the tensor's principal value of largest size. A coupling is the size of eQVzz/h, for the isotope's tabulated quadrupole moment Q (Stone, IAEA, INDC(NDS)-0833, 2021). A site's number counts its element's sites in the structure's order.", "The remaining notes are on the crystal's structure and ground state.", "The gap in r²SCAN is typically 20 to 30% too narrow, by our tests."], "values": {"sites": {"Cs1": {"Vzz_1e21_V_per_m2": -3.63, "asymmetry": 0.0, "Vzz_axis": "along ⟨111⟩", "isotope": "133Cs", "quadrupole_coupling_size_MHz": 0.301, "highest_NQR_line_MHz": 0.064}, "Cs2": {"Vzz_1e21_V_per_m2": -6.32, "asymmetry": 0.45, "Vzz_axis": "at 20° to its shortest bond (to Ge)", "isotope": "133Cs", "quadrupole_coupling_size_MHz": 0.524, "highest_NQR_line_MHz": 0.11}, "Ge1": {"Vzz_1e21_V_per_m2": 0.146, "asymmetry": 0.0, "isotope": "73Ge", "quadrupole_coupling_size_MHz": 0.69, "highest_NQR_line_MHz": 0.115}, "Ge2": {"Vzz_1e21_V_per_m2": -1.97, "asymmetry": 0.73, "isotope": "73Ge", "quadrupole_coupling_size_MHz": 9.32, "highest_NQR_line_MHz": 1.48}}}, "structure": {"cell": {"a": 13.765}, "sites": [["Cs", "8e", 0.167, 0.167, 0.167], ["Cs", "24i", 0.0653, 0.1409, 0.663], ["Ge", "8e", 0.4341, 0.4341, 0.4341], ["Ge", "24i", 0.0614, 0.4289, 0.6852]], "relaxed_in": "r²SCAN", "starting_structure": "a measured one from the Crystallography Open Database"}, "ground_state": {"method": "r²SCAN", "program": "dft", "energy_above_hull_meV_per_atom": 0, "magnetic_order": "none"}, "run_times": {"this_property": ["r²SCAN single point with electric field gradients (64 atoms, 3×3×3 k-mesh): 93 s on 16 vCPUs (Intel Xeon)."]}}